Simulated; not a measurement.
{"what": "The passage of one Zr atom through monolayer 1H-MoS₂ with a vacancy of one Mo and three of its S neighbours (cut from the upper face).", "series": ["Metals through monolayer 1H-MoS₂ with a vacancy of one Mo and three of its S neighbours (cut from the upper face) (the metal changes)", "Zr through openings in monolayer 1H-MoS₂ (the opening changes)"], "method": "Plane-wave PAW DFT in our DFT code, with a smooth cutoff about 450 eV, Gaussian smearing of 0.01 eV, a dipole correction and a search for lower electronic states at each minimum and top. Structures, and every value that names no other method, are from r²SCAN+rVV10 on Γ alone, at its own lattice constant. The values of HSE06+rVV10, rev-vdW-DF2, RPBE are single points at those structures, and not their own minima or saddles. HSE06's rVV10 has our DFT code's own fitted damping. RPBE has no dispersion. Each value under energies includes the change that r²SCAN+rVV10 gave on a Γ-centred 3×3 k-mesh. The periodic cell is neutral, with one guest, and the sheet free-standing, with no substrate, metal film or field. Energies are static, with no zero-point or thermal terms, and with collinear spin and no spin–orbit coupling.", "search": "The learned potential PET-MAD-S 1.6 proposed the structures: it dropped the atom on up to ten spots of each face (or of one, where they're alike) and put it at 16 random places in the sheet, all within 2.4 Å of the defect's middle. The minima and tops given here were then relaxed in r²SCAN+rVV10, with every atom free and the cell fixed, the tops by a climbing elastic band. The atom was also dropped into the widest channel in r²SCAN+rVV10 itself. The path is the lowest over all those hops, which may be joined through copies by symmetry. Hops that looked far lower than the highest weren't climbed. No path was tried on which the atom stays behind in place of one of the sheet's, so a lower route may exist. The landings and the path were chosen on the coarser k-mesh. In choosing the deepest minimum, one more within 0.15 eV of the lowest was also compared on the finer one.", "lab_check": "The barriers are unchecked, as we found no measured one for a metal's passage through a known opening. Against related measurements, mostly on supported sheets or bulk crystals, r²SCAN+rVV10 missed two of our marks. Taking a top under the free atom's energy plus 0.3 eV as passable, it gave 4 of 5 reported outcomes (3 of them inferred with DFT's help), but not the only one that was blocked, Au at bilayer silica. For K on graphene it gave a binding 46% (0.46 eV) stronger, and a height just over 7% lower, than those on graphite, against marks of 25% and 7%. It met our marks on 6 bond lengths in graphene's holes (1.2% off on average; 4 are EXAFS fits of N-doped carbon powders) and on adatoms' sites and magnetism (5 of 6 right, but not Co's site).", "known_errors": "The search can miss a lower path or minimum. A second one, with other random starts and twice the effort, moved 5 of 58 random cases' barriers by over 0.1 eV: one down by 0.4 eV (53%), and four up by 8 to 14%. Another learned potential led DFT to a barrier over 0.1 eV lower in 2 of 27 (by 4 to 5%), and to such a deeper minimum in 1 of 28 (by 7% of its binding). Cells about twice as large moved 10 barriers by 0.05 eV on average (1.5% of their mean, but 45% of the smallest), and their binding energies by up to 7%, though the cases that depend most on the k-mesh weren't among them. In 4 cases VASP, on the same structures, differed by up to 0.02 eV in the barrier (at most 8%) and up to 0.13 eV in the binding energy (29% of that one).", "definitions": "A minimum counts if the guest has pulled none of the sheet's atoms from its place and lies within 3.2 Å of the defect's axis, or else only where no other was found. A landing is the lowest such one that an atom dropped from that side relaxed into, which can lie within the sheet, or at which the proposed paths stopped at over 2.1 Å from the middle on that side, if the way from there has the same top. A barrier is the path's top over that landing, so it leaves out the energy to get away again afterwards. The binding energy is the free atom's and the empty sheet's, less that of the deepest minimum that counts, which needn't lie on the path. A height is over the sheet's middle plane, as that lies about the atom. The solid metal is hcp Zr.", "empty_sheet": {"cell": "Mo26S51", "unstrained_lattice_constant_A": 3.172, "faces_are_alike": false, "widest_straight_channel_radius_to_the_nuclei_A": 1.73, "cell_moment_muB": {"r²SCAN+rVV10": 0.0, "HSE06+rVV10": 0.0, "rev-vdW-DF2": 0.0, "RPBE": 0.0}, "highest_filled_and_lowest_empty_level_from_the_upper_vacuum_eV": {"r²SCAN+rVV10": [-5.88, -4.88], "HSE06+rVV10": [-6.18, -4.74]}, "about": "This is the lowest form that was found from starts near the plain cut. One whose atoms have hopped to other sites could be lower.", "largest_move_as_the_opening_relaxed_A": 2.43, "rebuilt": "Its lowest form that was found, which is used here, has moved one S from a height of -1.6 to 0.8 Å."}, "free_atom_moment_muB": {"r²SCAN+rVV10": 4.0, "HSE06+rVV10": 4.0, "rev-vdW-DF2": 2.0, "RPBE": 2.0}, "outcome": "From above the atom relaxes as far as it does from below, so no barrier was found on the way in. What holds it back is the depth of its minimum. From below, another drop stopped further out, at a height of -2.6 Å and 3.1 eV higher in r²SCAN+rVV10, and the hop in from there wasn't climbed. In r²SCAN+rVV10 the opening holds the atom 5.3 eV more tightly than the perfect sheet does, so getting away costs more than passing.", "energies": {"barrier_from_above_eV": {"r²SCAN+rVV10": 0.0}, "barrier_from_below_eV": {"r²SCAN+rVV10": 0.0}, "binding_energy_eV": {"r²SCAN+rVV10": 8.27, "HSE06+rVV10": 8.73, "rev-vdW-DF2": 8.5, "RPBE": 7.67}, "deepest_minimum_over_the_solid_metal_eV": {"r²SCAN+rVV10": -2.31}, "deepest_minimum_over_an_adatom_on_the_perfect_sheet_eV": {"r²SCAN+rVV10": -5.31, "HSE06+rVV10": -5.6, "rev-vdW-DF2": -5.1, "RPBE": -5.15}}, "agreement": {"binding_energy": "The 4 functionals span 1.06 eV (13% of r²SCAN+rVV10's value), and agree on the sign."}, "landing_from_above": {"height_A": -0.1, "nearest_neighbours_A": {"S": [2.46, 2.46, 2.46], "Mo": [3.15, 3.15, 3.15, 3.15, 3.19, 3.19]}, "guest_hirshfeld_moment_muB": 0.27, "guest_bader_charge_e": 1.62, "largest_move_of_a_sheet_atom_A": 0.89, "cell_moment_muB": {"r²SCAN+rVV10": 2.0, "HSE06+rVV10": 2.0, "rev-vdW-DF2": 2.0, "RPBE": 2.0}, "highest_filled_and_lowest_empty_level_from_the_upper_vacuum_eV": {"r²SCAN+rVV10": [-5.93, -5.64], "HSE06+rVV10": [-6.17, -5.55]}}, "structures": {"about": "Cartesian positions in Å, from r²SCAN+rVV10, of the guest and of 24 of the sheet's atoms about its way.", "cell": [[14.276, 8.242, 0.0], [-14.276, 8.242, 0.0], [0.0, 0.0, 17.0]], "empty": ["Mo 3.17 0.05 -0.02", "S 4.70 -0.86 1.54", "S 4.72 -0.91 -1.57", "S -3.02 1.74 1.44", "S -3.20 1.85 -1.69", "S 1.18 -0.68 0.83", "Mo -1.60 2.76 -0.19", "S 0.07 1.60 -1.20", "S -1.56 4.50 1.46", "Mo 1.65 2.79 -0.08", "S 3.13 1.86 1.53", "S 3.20 1.80 -1.61", "S 1.57 4.56 1.51", "S 1.64 4.57 -1.62", "Mo -1.59 -2.82 -0.08", "S -0.04 -3.64 1.53", "S 0.04 -3.67 -1.61", "Mo 1.54 -2.77 -0.02", "S 3.09 -3.64 1.54", "S 3.15 -3.63 -1.57", "S -3.16 -3.64 1.51", "S -4.68 -0.89 1.46", "Mo -3.19 0.00 -0.19", "S -1.35 -0.86 -1.20"], "landing_from_above": ["Zr -0.01 0.01 -0.09", "Mo 3.13 -0.01 0.05", "S 4.73 -0.87 1.60", "S 4.68 -0.92 -1.52", "S -3.00 1.73 1.42", "S -3.20 1.85 -1.69", "S 1.52 -0.88 1.62", "Mo -1.57 2.74 -0.19", "S 0.05 1.85 -1.71", "S -1.55 4.49 1.45", "Mo 1.59 2.76 -0.12", "S 3.10 1.86 1.52", "S 3.17 1.76 -1.58", "S 1.55 4.54 1.48", "S 1.63 4.57 -1.65", "Mo -1.60 -2.76 -0.12", "S -0.06 -3.62 1.52", "S 0.06 -3.62 -1.58", "Mo 1.58 -2.71 0.05", "S 3.12 -3.66 1.60", "S 3.14 -3.59 -1.52", "S -3.15 -3.61 1.48", "S -4.66 -0.90 1.45", "Mo -3.16 -0.01 -0.19", "S -1.57 -0.97 -1.70"]}, "run_times": ["relaxation with r²SCAN+rVV10 in our DFT code (3 atoms): 6 s on 8 vCPUs (AMD EPYC).", "starting structures, relaxed by the learned potential PET-MAD-S 1.6 (77 atoms): 66 s on 4 vCPUs (AMD EPYC).", "r²SCAN+rVV10 relaxations in our DFT code, with searches for lower electronic states, 31 runs (77 to 78 atoms): 94 to 3,505 s each on 16 vCPUs (AMD EPYC, AMD EPYC 9755, Intel Xeon).", "a search for resting places and paths, by the learned potential PET-MAD-S 1.6 (78 atoms): 264 s on 8 vCPUs (AMD EPYC).", "single points in our DFT code, with searches for lower electronic states, by r²SCAN+rVV10, rev-vdW-DF2, RPBE, 5 runs (1 to 78 atoms): 116 to 3,175 s each on 16 vCPUs (AMD EPYC, Intel Xeon, Intel Xeon Platinum 8488C).", "HSE06+rVV10 single point in our DFT code, started from r²SCAN+rVV10's, with searches for lower electronic states, 2 runs (78 atoms): 82 to 86 s each on one H100.", "HSE06+rVV10 single point in our DFT code, started from r²SCAN+rVV10's, with searches for lower electronic states, 2 runs (1 to 77 atoms): 15 to 110 s each on one H200.", "r²SCAN+rVV10 single points of the free atom in our DFT code, from 2 starts of its spin, with searches for lower electronic states (1 atoms): 251 s on 8 vCPUs (Intel Xeon).", "rev-vdW-DF2 single points of the free atom in our DFT code, from 2 starts of its spin, with searches for lower electronic states (1 atoms): 97 s on 8 vCPUs (AMD EPYC).", "RPBE single points of the free atom in our DFT code, from 2 starts of its spin, with searches for lower electronic states (1 atoms): 145 s on 8 vCPUs (Intel Xeon).", "HSE06+rVV10 single points of the free atom in our DFT code, from 2 starts of its spin, with searches for lower electronic states (1 atoms): 185 s on 8 vCPUs (AMD EPYC).", "r²SCAN+rVV10 relaxation of the solid metal in our DFT code (2 atoms): 18 s on 8 vCPUs (Intel Xeon)."]}